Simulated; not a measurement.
{"title": "Cl₂ breaking its Cl–Cl bond, on bare NiSi(010), in the setting Pnma, whose b is the shortest axis", "sort": "an etchant's dissociation", "process": "chemical etching, by neutral molecules or atoms in a vacuum, with no ions, light or solvent", "equation": "the surface + Cl₂(g) → Cl (on 1 Si) + Cl (on 2 Ni)", "notation": "A star marks an atom that is bound to the rest of the solid, a dot a dangling bond, and (g) one molecule or atom in the gas.", "surface": "bare NiSi(010), in the setting Pnma, whose b is the shortest axis.", "molecules": ["Cl₂, chlorine"], "series": [{"series": "A molecule breaks one of its bonds on a bare surface (the surface: bare NiSi(010), in the setting Pnma, whose b is the shortest axis)", "what_changes": "the etchant", "here": "Cl₂"}, {"series": "A molecule breaks one of its bonds on a bare surface (the etchant: Cl₂)", "what_changes": "the surface and its site", "here": "bare NiSi(010), in the setting Pnma, whose b is the shortest axis"}], "method": {"slab": "The slab was cut from the bulk crystal, with 5 atomic layers. The lowest 2 are held at the bulk's places. For this record DFT relaxed all but the 32 held atoms of the slab's 80 (Ni₄₀Si₄₀), in a periodic cell of 10.18 by 11.09 Å at 90° (1.13 nm²) that is 22.5 Å high.", "dft": "Plane-wave PAW DFT, with a cutoff of 510 eV (around which the plane waves fade out), a 3×3 mesh of k-points shifted from Γ by 0.5 and 0.5 of a step, Gaussian smearing of 0.2 eV and a dipole correction. Each gas is one molecule in a box, at the same cutoff. Structures were converged on r²SCAN+rVV10's own forces, to 0.03 eV/Å unless a doubt says otherwise, by our optimiser, in which a learned potential only chooses the next point. Each energy is then a single point with a search for lower electronic states, magnetic ones included. The values in rev-vdW-DF2 and RPBE are such single points on r²SCAN+rVV10's structures, and not those methods' own minima or saddles. RPBE has no dispersion term, so can put a state that dispersion binds, as it does a large adsorbed molecule, far too high.", "search": "Paths were searched with the potential PET-MAD (PET-MAD-S 1.6, learned from r²SCAN without spin), with D3(BJ) added. From 16 choices of reacting atoms it relaxed 80 poses with the bonds half made, tried to climb from 16 of them to saddles, and drove the bonds from 10 other starts, and found 10 paths, repeats included. The choices were of these sorts: with only Cl drawn to Si; with only Cl drawn to Ni; with Cl drawn to Ni and Cl to Si; with Cl drawn to Si and Cl to Ni; with Cl drawn to Si and Cl to Si; with Cl drawn to Ni and Cl to Ni. One of the lowest paths was then tried in DFT. A lower path, or another reaction altogether, may exist. Any barrier between the gas and the path's start wasn't searched for in DFT. Beside those counts, a second search from 40 new starts, with another learned potential, offered DFT no further path. The lowest product was sought from poses of the whole gas, and then by 402 relaxations in another learned potential, with the fragments set down at random sites or as in like cases' products. DFT relaxed 2 of the forms that those searches gave. The times that are listed leave out those searches' runs on the potentials.", "zero_point_terms": "They are harmonic, from the vibrations of 12 atoms at and around the reacting bonds, with all the others held.", "warnings": "The optimiser's points go through the program's interface for dynamics, which can warn of a trajectory's energy whenever the search jumps to an unrelated structure. A real change of electronic state at a given structure shows against its single point, and is then listed as a doubt."}, "known_errors": ["This sort of step hasn't been checked against measurements. Where 17 saddles from the same search were set against experiments, mostly for small molecules on silicon and metals, r²SCAN+rVV10's energy from the gas was off by 0.38 eV on average (70% of their mean size), and too low in 16. In a related check of 14 measured bonds of H, O, Cl and I atoms to metals, r²SCAN+rVV10 overbound by a mean 12% (28% in the four with a halogen), where RPBE erred by 5%.", "In a random 44 steps with a whole barrier, a harder search from another seed moved that by a mean 0.04 eV (3%), and lowered no highest saddle by over 0.05 eV, but in two it found only a barrier 0.3 or 0.5 eV (5 or 48%) higher. Of eight with a partial or stray path, it lowered one by 1.05 eV (75% of those barriers' mean). Of 11 with no barrier, it gave a saddle in one. ", "Energies are electronic ones, extrapolated to no smearing, with no zero-point, thermal or entropy terms and no spin–orbit coupling. They hold for this slab and coverage, and the slab's size wasn't varied for this case."], "reacting_bonds": {"mechanism_searched": "One Cl–Cl bond parts. The halves were drawn towards open atoms of the surface, but are free to end anywhere, or to part further.", "site_and_mechanism": "with Cl drawn to Si and Cl to Ni", "bonds_to_break": ["Cl81–Cl82"], "pairs_that_the_search_drew_together": ["Si73–Cl81", "Ni71–Cl82"]}, "outcome": "No barrier was found along this path. DFT followed it downhill to the reacted state. It starts 0.37 eV below the reactants apart, with the gas's nearest atom 3.0 Å from one of the surface's. The lowest product found is 2 Cl (each on 1 Si).", "values": [{"quantity": "barrier from the path's start to its end", "definition": "No saddle was found, in r²SCAN+rVV10. The other methods didn't test that.", "eV": {"r²SCAN+rVV10": 0.0}}, {"quantity": "reaction energy", "definition": "The energy of the path's end less that of the reactants apart. It's negative where the step releases energy. The product is the minimum in which this path ends, and may not be the lowest.", "eV": {"r²SCAN+rVV10": -4.5, "rev-vdW-DF2": -4.07, "RPBE": -3.39}, "agreement": "The slab's 2 methods with dispersion agree on the sign, and span 0.43 eV, or 10% of r²SCAN+rVV10's value. RPBE, without dispersion, has the same sign as r²SCAN+rVV10.", "zero_point_term_to_add_eV": {"r²SCAN+rVV10": 0.03}}, {"quantity": "reaction energy to the lowest product found", "definition": "The energy of the same bond's splitting, to the lowest product of a separate search over sites and conformers, which a learned potential proposed and DFT relaxed. No path to that product was calculated. This case's series take this value. In it Cl81 is bonded to Si73; Cl82 is bonded to Si75.", "eV": {"r²SCAN+rVV10": -5.18, "rev-vdW-DF2": -4.67, "RPBE": -4.15}, "agreement": "The slab's 2 methods with dispersion agree on the sign, and span 0.51 eV, or 10% of r²SCAN+rVV10's value. RPBE, without dispersion, has the same sign as r²SCAN+rVV10."}], "states": {"about": "All of these are r²SCAN+rVV10's, unless a key names another method. An atom's number is its place in the cell, and a bonded neighbour is any atom within about 1.3 times the sum of the covalent radii, which at a saddle can be a mere contact. Energies count from the surface before the step, with any arriving gas far away. Bader's charges are left out where their basins were doubtful, and on a slab with covalent bonds between like atoms, where their signs can mislead. Löwdin's are on another scale, and are too positive by the electrons that their orbitals miss, as their mean shows. Where a molecule has no bound empty level, its LUMO is a state of its box. A d band's centre is taken from 10 eV below the Fermi level to 5 eV above. The dipole is the whole cell's, and is positive where its positive end is on top.", "in_order": [{"state": "the surface before the step", "is": "a minimum", "bonded_neighbours_Å": {"Ni71": "Si57 2.19, Si73 2.22, Si63 2.25, Si80 2.33", "Si73": "Ni71 2.22, Ni65 2.34, Ni53 2.36, Ni49 2.36, Si61 2.46"}, "loewdin_charges_e": {"Ni71": 0.52, "Si73": -0.29, "mean of all atoms": 0.12}, "work_function_eV": 4.78, "d_band_centres_from_the_fermi_level_eV": {"Ni71": -2.07}, "dipole_e_Å": 0.1}, {"state": "the arriving gas", "is": "a molecule of Cl₂", "lengths_Å": {"Cl81–Cl82": 1.99}, "bonded_neighbours_Å": {"Cl81": "Cl82 1.99", "Cl82": "Cl81 1.99"}, "loewdin_charges_e": {"Cl81": 0.05, "Cl82": 0.05, "mean of all atoms": 0.05}, "homo_lumo_gap_eV": {"r²SCAN+rVV10": 3.47}}, {"state": "the path's start", "is": "no minimum, but the point from which DFT's free relaxation began, as the potential's search placed it", "energy_eV": -0.37, "lengths_Å": {"Cl81–Cl82": 2.07, "Si73–Cl81": 4.25, "Ni71–Cl82": 3.02}}, {"state": "the path's end", "is": "a minimum", "energy_eV": -4.5, "lengths_Å": {"Cl81–Cl82": 3.63, "Si73–Cl81": 3.62, "Ni71–Cl82": 2.26}, "bonded_neighbours_Å": {"Ni71": "Si57 2.24, Si73 2.24, Si63 2.32, Si80 2.37, Cl82 2.26", "Si73": "Ni71 2.24, Ni65 2.33, Ni49 2.36, Ni53 2.39, Si61 2.46, Si57 2.91", "Cl81": "Si79 2.08", "Cl82": "Ni71 2.26, Ni67 2.37"}, "loewdin_charges_e": {"Ni71": 0.61, "Si73": -0.22, "Cl81": -0.21, "Cl82": -0.39, "mean of all atoms": 0.12}, "work_function_eV": 5.16, "dipole_e_Å": -0.13, "other_bonds_since_the_reactants": "Ni67–Cl82 and Si79–Cl81 formed"}]}, "structures": {"about": "Positions in Å of the reacting groups and the atoms that hold them, with the vacuum along +z. The minima and saddles are r²SCAN+rVV10's. The slab is periodic in its plane, so two bonded atoms may be printed a cell apart.", "the path's start": "Ni49 10.18 1.66 11.26; Ni53 12.72 1.10 11.25; Si57 11.03 5.14 10.96; Si61 13.69 3.32 11.16; Si63 8.62 3.35 11.20; Ni65 12.66 4.92 12.51; Ni67 7.57 4.94 12.56; Ni71 10.06 4.21 12.75; Si73 11.77 2.77 12.59; Si79 9.22 0.01 12.63; Si80 9.35 6.44 12.62; Cl81 11.23 2.64 16.80; Cl82 9.75 3.55 15.68", "the path's end": "Ni49 10.18 1.68 11.18; Ni53 12.70 1.12 11.26; Si57 11.00 5.15 10.95; Si61 13.66 3.32 11.17; Si63 8.63 3.38 11.17; Ni65 12.65 4.96 12.50; Ni67 7.56 5.03 12.65; Ni71 10.01 4.32 12.79; Si73 11.69 2.84 12.58; Si79 9.24 0.07 12.74; Si80 9.35 6.57 12.50; Cl81 9.72 0.65 14.68; Cl82 8.62 4.10 14.55"}, "notes_on_the_results": {"doubts": ["This five-layer slab takes a (1×2) distortion of up to 0.5 Å, which is calculated and not a measured one, and an adsorbate can change it."]}, "run_times": ["search for the step's paths with the learned potential PET-MAD and D3(BJ) (82 atoms): 724 s on 16 vCPUs (AMD EPYC).", "starts for a second search with the learned potential PET-MAD and D3(BJ) (82 atoms): 309 s on 8 vCPUs (AMD EPYC).", "searches for saddles and their ends with a learned potential, and not DFT (82 atoms): 23 s on one shared H100.", "r²SCAN+rVV10 relaxation, with the learned potential PET-MAD choosing the steps, 3 runs (80 to 82 atoms): 156 to 192 s each on 16 vCPUs (AMD EPYC, AMD EPYC 9755, Intel Xeon 6975P-C).", "r²SCAN+rVV10 single point, with a search for lower electronic states, 5 runs (80 to 82 atoms): 352 to 687 s each on 16 vCPUs (AMD EPYC, AMD EPYC 9755, Intel Xeon 6975P-C).", "r²SCAN+rVV10 relaxation of a molecule in the DFT code, with the learned potential PET-MAD choosing the steps (2 atoms): 10 s on 8 vCPUs (AMD EPYC).", "r²SCAN+rVV10 single point of a molecule in the DFT code, with a search for lower electronic states (2 atoms): 13 s on 8 vCPUs (AMD EPYC).", "r²SCAN+rVV10 search for saddles and their ends in the DFT code, with the learned potential PET-MAD choosing the steps (82 atoms): 699 s on 16 vCPUs (AMD EPYC).", "rev-vdW-DF2 single point, with a search for lower electronic states, 3 runs (80 to 82 atoms): 200 to 363 s each on 16 vCPUs (AMD EPYC, AMD EPYC 9755).", "RPBE single point, with a search for lower electronic states, 3 runs (80 to 82 atoms): 220 to 335 s each on 16 vCPUs (AMD EPYC, AMD EPYC 9755).", "rev-vdW-DF2 single point of a molecule in the DFT code, with a search for lower electronic states (2 atoms): 9 s on 8 vCPUs (AMD EPYC).", "RPBE single point of a molecule in the DFT code, with a search for lower electronic states (2 atoms): 5 s on 8 vCPUs (AMD EPYC).", "r²SCAN+rVV10 force constants by finite differences in the DFT code, 2 runs (80 to 82 atoms): 2,442 to 3,343 s each on 16 vCPUs (AMD EPYC 9755).", "r²SCAN+rVV10 force constants by finite differences in the DFT code (2 atoms): 23 s on 8 vCPUs (AMD EPYC)."]}